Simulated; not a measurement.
{"formula": "Al8SbAs7", "space_group": "F-43m", "property": "pair of antisites", "of": {"defect": "As and Sb on each other's sites", "charge": 0}, "method": {"name": "r²SCAN supercell, relaxed in a fixed cell", "program": "dft", "known_error": "It wasn't checked against measurement; in seven tests a larger cell changed it by up to 0.34 eV, and may change it by more where the two atoms aren't neighbours or leave their sites."}, "notes": ["Two nearby atoms of unlike elements, from among Al, As and Sb, were exchanged in a supercell of 64 atoms that repeats every 11.5 Å, and all atoms were relaxed in the fixed cell.", "Only the neutral defect was calculated, though in a crystal with a gap a charged one may cost less.", "An element's sites are numbered in the order in which the structure lists them.", "The values leave out spin–orbit coupling.", "The remaining notes are on the crystal's structure and ground state.", "The gap in r²SCAN is typically 20 to 30% too narrow, by our tests.", "With spin–orbit coupling a gap in r²SCAN is usually too narrow, so it needn't be nearer the real one than the gap without."], "structure": {"cell": {"a": 11.485}, "sites": [["Al", "16e", 0.13, 0.13, 0.13], ["Al", "16e", 0.6246, 0.6246, 0.6246], ["Sb", "4a", 0, 0, 0], ["As", "4b", 0.5, 0.5, 0.5], ["As", "24g", 0.5004, 0.25, 0.25]], "relaxed_in": "r²SCAN", "starting_structure": "an ordered model of a disordered alloy, made by putting other elements into a structure from the Materials Project or the Crystallography Open Database and relaxing it with the learned potential PET-OMat"}, "values": {"energy_to_exchange_two_nearby_atoms_eV": -0.25}, "ground_state": {"method": "r²SCAN", "program": "dft", "energy_above_hull_meV_per_atom": 20, "magnetic_order": "none"}, "notes_on_the_results": {"notes": ["The cheapest pair is As1–Sb (5.74 Å), whose exchange takes −0.25 eV. Since that is below zero, the crystal is lower with some atoms exchanged than in this order.", "The mean distance to the atoms that were nearest to each site goes from 2.48 to 2.62 Å with Sb on As1's site (4 Al) and from 2.59 to 2.45 Å with As on Sb's site (4 Al).", "The crystal's gap in r²SCAN is 1.38 eV, and the swap leaves no level deep in it, and no free electrons or holes.", "A learned potential (PET-OMat) gave DFT its first guesses, and found no other low minimum by pushing the atoms around this pair, leaving aside any in which it goes back. Also relaxed: As2–Sb (4.06 Å), 0.03 eV higher. Further pairs were relaxed only with that potential, which puts Al1–Sb (2.59 Å), Al1–As2 (2.46 Å), Al2–As1 (2.48 Å) and 3 more higher, though it can misrank them."]}, "run_times": {"this_property": ["The learned potential PET-OMat, relaxations of a supercell with an antisite pair (64 atoms, 8 defect positions): 28 s on 16 vCPUs (AMD EPYC).", "r²SCAN relaxation in a fixed cell, 3 runs (64 atoms, 4 k-points): from 13 s (3 steps) to 16 s (4 steps) on 16 vCPUs (AMD EPYC), summing to 45 s.", "r²SCAN single point, 6 runs (64 atoms): from 21 s (4 k-points, spin-polarised) to 49 s (3×3×3 k-mesh) on 16 vCPUs, summing to 3.4 min.", "r²SCAN single point (16 atoms, 108 k-points): 14 s on 4 vCPUs (AMD EPYC).", "Together these used 75 vCPU-minutes.", "Its runs, timed or not, include those on the perfect crystal."]}}